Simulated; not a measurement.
{"material": "amorphous Nd₀.₉Sc₀.₁O₁.₅ on GaN", "family": "amorphous insulators on GaN and silicon carbide", "design": {"channel": "GaN", "host": "Nd", "guest": "Sc", "share": 0.1, "nitrogen": 0}, "what": "one cell of amorphous Nd₀.₉Sc₀.₁O₁.₅", "formula": "Nd34Sc4O57", "method": "Quenched from the melt with the learned potential PET-MAD, which also gave the vibrations, and relaxed with its cell in r²SCAN (our DFT code). The gap with vibrations is from one snapshot, so its difference from the gap at rest is noisy. A gap is at Γ. It passes over one filled level for every 20 anions, and up to as many empty ones that are spread over fewer than ten atoms. The optical permittivity is from r²SCAN in VASP.", "check_against_measurements": {"summary": "Barriers for holes were compared with 18 photoemission values from three groups, mostly of simple oxides on GaN. A change of insulator within one group's values was 0.63 eV off, against 1.03 eV for predicting no change, but among the metal oxides alone it was hardly better than predicting no change. Barriers for electrons failed the same check (1.6 eV off, no better than no change), and oxynitrides, the interface's own dipole and the other properties are unchecked.", "properties": {"barrier for holes": {"bar": "missed, with an error in a change of 0.63 eV, where 0.5 was allowed and predicting no change gives 1.03", "least_change_taken_as_resolved": "0.65 eV"}}, "failed": {"barrier for electrons": "an error in a change of 1.63 eV, against a bar of 0.50 and 1.60 for predicting no change"}}, "known_limit": "Against 12 measured cases on GaN and SiC, ten of this method's conduction edges were within about 0.8 eV, as often high as low. MgO's was about 3 eV too low, and that of an oxide of Al and Ti 1.5 eV too high. So a change in the barrier for electrons between insulators was no better than predicting none. Where our DFT code holds a lanthanide's 4f shell in the core, it uses pslibrary's PAW files with an added f projector. That projector was set by agreement with VASP, so a repeat in VASP isn't wholly independent.", "caveats": ["The learned potential treated Nd as La. DFT has Nd with its 4f shell in the core, so the edges leave out any 4f levels.", "By our own rule, a cell is partly crystallised if its cations' strongest Bragg peak is over half a perfect crystal's. Glassy ones have 0.15 to 0.4 of it, and some lie between.", "The hybrid's gaps of these glasses can miss those of real films by about 2 eV either way. Silica's is 9.9 eV against a measured 8.9 (Afanas'ev and Stesmans, 2000), and MgO's barriers on GaN are 2.3 eV for holes and 0.1 for electrons, against a measured 1.2 and 2.8 (Supardan and colleagues, 2019)."], "quench_ps": 13.8, "partly_crystallised": true, "density_g_cm3": 6.205, "optical_permittivity_zz": 4.061, "gap_ev": {"r2scan": 3.485, "hse06": 4.454, "dielectric_dependent_pbe0": 5.159, "dielectric_dependent_pbe0_with_vibrations": 4.801}, "cations": {"Nd": {"anions_around": 6.265, "median_bond_angstrom": 2.391}, "Sc": {"anions_around": 5.0, "median_bond_angstrom": 2.098}}, "largest_force_left_ev_angstrom": 0.022, "structure_from_learned_potential": {"lattice_angstrom": [[11.856, 0.0, 0.0], [0.0, 11.856, 0.0], [0.0, 0.0, 11.856]], "sites_fractional": [["Nd", 0.5971, 0.6015, 0.9162], ["O", 0.2044, 0.3092, 0.8478], ["Nd", 0.7099, 0.7898, 0.1222], ["Nd", 0.2192, 0.3074, 0.6327], ["O", 0.5634, 0.5105, 0.4155], ["Nd", 0.0492, 0.7201, 0.6052], ["Nd", 0.5674, 0.9827, 0.3523], ["O", 0.9321, 0.1021, 0.2184], ["O", 0.3743, 0.2796, 0.021], ["Sc", 0.2289, 0.3384, 0.0846], ["O", 0.0702, 0.0254, 0.876], ["O", 0.5592, 0.7179, 0.5662], ["O", 0.6862, 0.1608, 0.3442], ["Nd", 0.9464, 0.4194, 0.5848], ["O", 0.7492, 0.0353, 0.721], ["Nd", 0.356, 0.6629, 0.656], ["O", 0.1843, 0.8866, 0.6067], ["Nd", 0.3802, 0.4211, 0.8549], ["O", 0.0132, 0.8091, 0.4286], ["O", 0.6506, 0.3012, 0.5993], ["O", 0.1074, 0.2259, 0.059], ["Nd", 0.8864, 0.9318, 0.3374], ["O", 0.869, 0.4132, 0.2554], ["Nd", 0.6956, 0.3664, 0.3627], ["Nd", 0.7616, 0.1293, 0.5332], ["Sc", 0.543, 0.3287, 0.0491], ["O", 0.7199, 0.9614, 0.2086], ["Nd", 0.476, 0.6846, 0.38], ["O", 0.7966, 0.5184, 0.4973], ["O", 0.9356, 0.9013, 0.0538], ["O", 0.1973, 0.0717, 0.4414], ["Nd", 0.2003, 0.8449, 0.8659], ["O", 0.3905, 0.8311, 0.7656], ["O", 0.5871, 0.1603, 0.0015], ["Nd", 0.3818, 0.9731, 0.6178], ["O", 0.8573, 0.2904, 0.4619], ["O", 0.9784, 0.5669, 0.718], ["O", 0.2755, 0.666, 0.4745], ["Sc", 0.3531, 0.6169, 0.0758], ["Nd", 0.0152, 0.2421, 0.8784], ["O", 0.2337, 0.3317, 0.2507], ["O", 0.8621, 0.7518, 0.2342], ["Nd", 0.3331, 0.1419, 0.8758], ["O", 0.2463, 0.7477, 0.0304], ["O", 0.8992, 0.8181, 0.7161], ["Nd", 0.324, 0.184, 0.3493], ["O", 0.7129, 0.6469, 0.7394], ["O", 0.4116, 0.0455, 0.2439], ["Nd", 0.9953, 0.2457, 0.3428], ["O", 0.0706, 0.5863, 0.2435], ["O", 0.1887, 0.694, 0.7513], ["O", 0.2597, 0.1135, 0.6886], ["Nd", 0.1222, 0.5337, 0.8541], ["O", 0.649, 0.3827, 0.9258], ["O", 0.9446, 0.0765, 0.4673], ["O", 0.3395, 0.9669, 0.9748], ["O", 0.163, 0.898, 0.2051], ["Nd", 0.5163, 0.9018, 0.8957], ["O", 0.8339, 0.1524, 0.9457], ["Nd", 0.0681, 0.0369, 0.0937], ["O", 0.3732, 0.303, 0.501], ["O", 0.2399, 0.4965, 0.0165], ["O", 0.7097, 0.8332, 0.912], ["O", 0.7357, 0.9287, 0.4734], ["Nd", 0.654, 0.1931, 0.8274], ["Nd", 0.0794, 0.0537, 0.6079], ["O", 0.4512, 0.2719, 0.7582], ["Nd", 0.8682, 0.6611, 0.8513], ["Nd", 0.0579, 0.7373, 0.1215], ["O", 0.4014, 0.8786, 0.4387], ["Nd", 0.3635, 0.8738, 0.1501], ["O", 0.0392, 0.564, 0.4824], ["Nd", 0.9035, 0.5989, 0.3462], ["Nd", 0.2075, 0.8622, 0.4034], ["O", 0.4742, 0.4964, 0.0294], ["O", 0.4892, 0.5529, 0.7595], ["Nd", 0.7116, 0.8326, 0.6432], ["O", 0.5116, 0.0935, 0.5211], ["O", 0.1076, 0.3457, 0.4705], ["O", 0.7676, 0.6042, 0.027], ["O", 0.956, 0.4309, 0.923], ["O", 0.6616, 0.3308, 0.1648], ["O", 0.2623, 0.4842, 0.7054], ["Nd", 0.8726, 0.9611, 0.8734], ["O", 0.4841, 0.7368, 0.0157], ["O", 0.4946, 0.0508, 0.7808], ["O", 0.547, 0.8082, 0.2439], ["Nd", 0.7411, 0.1356, 0.1402], ["Nd", 0.8192, 0.4234, 0.0624], ["Nd", 0.1988, 0.5156, 0.3659], ["O", 0.0237, 0.2423, 0.6822], ["Sc", 0.4951, 0.2423, 0.5955], ["O", 0.0401, 0.7074, 0.9303], ["O", 0.3361, 0.6529, 0.2355], ["Nd", 0.6302, 0.5289, 0.6034]]}, "structure_after_r2scan": {"lattice_angstrom": [[11.826, 0.386, -0.027], [0.386, 11.753, -0.183], [-0.027, -0.183, 11.561]], "sites_fractional": [["Nd", 0.5925, 0.5673, 0.9139], ["O", 0.2117, 0.301, 0.8525], ["Nd", 0.7043, 0.7937, 0.1273], ["Nd", 0.2197, 0.2779, 0.6371], ["O", 0.5748, 0.5232, 0.4172], ["Nd", 0.0226, 0.7283, 0.6361], ["Nd", 0.5711, 0.006, 0.3352], ["O", 0.9399, 0.0997, 0.2336], ["O", 0.3837, 0.2816, 0.0159], ["Sc", 0.2096, 0.3291, 0.0647], ["O", 0.0515, 0.0113, 0.8154], ["O", 0.5692, 0.7583, 0.5476], ["O", 0.6755, 0.1926, 0.3408], ["Nd", 0.9505, 0.4338, 0.5887], ["O", 0.7692, 0.0728, 0.715], ["Nd", 0.3162, 0.6416, 0.6639], ["O", 0.1799, 0.853, 0.5994], ["Nd", 0.3815, 0.4089, 0.8502], ["O", 0.9883, 0.8115, 0.4537], ["O", 0.6396, 0.2918, 0.6127], ["O", 0.1784, 0.1501, 0.0192], ["Nd", 0.8827, 0.9392, 0.3408], ["O", 0.8784, 0.4693, 0.2652], ["Nd", 0.7172, 0.3962, 0.3478], ["Nd", 0.7679, 0.1566, 0.5253], ["Sc", 0.5528, 0.3243, 0.044], ["O", 0.7263, 0.9741, 0.2081], ["Nd", 0.4757, 0.6966, 0.3744], ["O", 0.8038, 0.552, 0.509], ["O", 0.991, 0.8704, 0.9973], ["O", 0.1836, 0.1228, 0.4727], ["Nd", 0.2064, 0.8624, 0.8552], ["O", 0.3721, 0.8149, 0.7479], ["O", 0.6151, 0.1602, 0.992], ["Nd", 0.3783, 0.9546, 0.5992], ["O", 0.8628, 0.3074, 0.4585], ["O", 0.944, 0.5645, 0.7487], ["O", 0.3072, 0.6341, 0.4672], ["Sc", 0.3549, 0.6207, 0.0691], ["Nd", 0.0392, 0.211, 0.8742], ["O", 0.2014, 0.316, 0.2409], ["O", 0.8747, 0.7645, 0.226], ["Nd", 0.3371, 0.1305, 0.8967], ["O", 0.2415, 0.7545, 0.0173], ["O", 0.8718, 0.8295, 0.724], ["Nd", 0.3154, 0.1788, 0.3468], ["O", 0.6685, 0.6939, 0.7756], ["O", 0.4126, 0.0546, 0.2277], ["Nd", 0.0217, 0.2187, 0.3768], ["O", 0.1047, 0.6298, 0.2867], ["O", 0.1545, 0.69, 0.7833], ["O", 0.2548, 0.0775, 0.7128], ["Nd", 0.1056, 0.5093, 0.8635], ["O", 0.5932, 0.3663, 0.8842], ["O", 0.947, 0.0761, 0.4776], ["O", 0.3635, 0.9496, 0.963], ["O", 0.1525, 0.8971, 0.2193], ["Nd", 0.5202, 0.8533, 0.872], ["O", 0.8986, 0.1335, 0.992], ["Nd", 0.0588, 0.0263, 0.0965], ["O", 0.3503, 0.334, 0.4751], ["O", 0.2445, 0.4975, 0.0087], ["O", 0.7204, 0.8669, 0.9445], ["O", 0.7272, 0.9633, 0.4681], ["Nd", 0.6171, 0.1822, 0.7924], ["Nd", 0.0797, 0.0295, 0.6156], ["O", 0.4269, 0.2469, 0.7249], ["Nd", 0.847, 0.6968, 0.8737], ["Nd", 0.074, 0.7247, 0.1139], ["O", 0.3647, 0.8761, 0.4128], ["Nd", 0.3601, 0.8781, 0.1553], ["O", 0.0554, 0.5776, 0.5129], ["Nd", 0.9231, 0.6335, 0.3671], ["Nd", 0.1907, 0.7911, 0.3927], ["O", 0.4739, 0.489, 0.0416], ["O", 0.4755, 0.548, 0.7414], ["Nd", 0.6959, 0.8818, 0.6393], ["O", 0.4649, 0.1119, 0.4893], ["O", 0.106, 0.3574, 0.4843], ["O", 0.7475, 0.6083, 0.0192], ["O", 0.038, 0.3668, 0.0045], ["O", 0.7014, 0.3494, 0.1405], ["O", 0.2439, 0.4688, 0.709], ["Nd", 0.8639, 0.9791, 0.8717], ["O", 0.4887, 0.7208, 0.0111], ["O", 0.5417, 0.9917, 0.7309], ["O", 0.5482, 0.824, 0.2438], ["Nd", 0.7568, 0.1493, 0.1388], ["Nd", 0.8715, 0.458, 0.0779], ["Nd", 0.2054, 0.4829, 0.3895], ["O", 0.0261, 0.2569, 0.6846], ["Sc", 0.4834, 0.266, 0.5602], ["O", 0.9799, 0.6033, 0.998], ["O", 0.3392, 0.6881, 0.2265], ["Nd", 0.6311, 0.5796, 0.603]]}, "run_times": ["r²SCAN and HSE06 on the channel's crystal in our DFT code (4 atoms): 11 s on 16 vCPUs (Intel Xeon).", "melt, quench and vibrations of the glass with PET-MAD, 6 runs (95 atoms): 1,651 to 2,562 s each on 4 vCPUs (AMD EPYC).", "r²SCAN relaxation of the glass in our DFT code, 6 runs (95 atoms): 391 to 532 s each on 16 vCPUs (AMD EPYC, Intel Xeon).", "levels of the glass in our DFT code, once with HSE06 and twice with dielectric-dependent PBE0, 6 runs (95 atoms): 216 to 703 s each on 16 vCPUs (AMD EPYC, Intel Xeon).", "melt and quench of the insulator on the channel with PET-MAD, 10 runs (277 atoms): 896 to 1,455 s each on 16 vCPUs (AMD EPYC, Intel Xeon).", "r²SCAN relaxation of the stack in our DFT code, 10 runs (367 atoms): 586 to 1,243 s each on 16 vCPUs (AMD EPYC, Intel Xeon)."]}